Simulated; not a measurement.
{"formula": "Fe2RhPd2Pt", "space_group": "Pmc2_1", "property": "orbital make-up of the electronic states", "method": {"name": "r²SCAN, with Löwdin's projections of the states", "program": "our DFT code", "known_error": "In our tests on 61 crystals, our DFT code and VASP agreed within 0.05 eV on a centre and 1 point on a share nine times in ten, but another choice of orbitals often changes a share by 10 to 60% of itself, and typically moves a centre by 0.1 eV, or by 0.3 for an early metal's d and 0.7 for a metal's p."}, "notes": ["Our DFT code projects the states on free atoms' orbitals, made orthogonal by Löwdin's method, and our own script averages over energy, so counts and shares are approximate.", "A shell's centre is the mean energy of the middle 80% of its filled states, over all its element's atoms, and its marks are the means around their 10% and 90% points. Its count includes its share of the bonds, so a formally empty shell has one too.", "Energies are from the Fermi level, and states are counted down to −12 eV. A shell may have gaps between its marks, so its centre is a mean and needn't be a level. Weight in a distant band can pull a mark far out, and the centre too.", "Densities of states are of both spins, and are converged to about 5%, except beside narrow peaks and in dips. Those at the Fermi level are averaged over about 0.1 eV, so beside a steep edge they take in its tail.", "The rest of the states lies in shells that aren't named, such as most elements' outer s, or in no orbital, as between the atoms. Most metals' empty p shells aren't projected on, so their neighbours' counts and shares take in part of that weight.", "These states are calculated without spin–orbit coupling, which would split Pt 5d.", "The remaining notes are on the crystal's structure and ground state.", "r²SCAN puts the magnetic metals Cr, Fe and Co too low in energy beside many of their compounds, so one that has been made can seem unstable, most of all where that element is among its competing phases.", "The magnetic orders were compared without spin–orbit coupling, which is strong on Rh, and can change which is lowest.", "r²SCAN can give a metal moments that are too large, or that the real one lacks, and can choose the wrong order."], "structure": {"cell": {"a": 4.039, "b": 7.897, "c": 5.334}, "sites": [["Fe", "2a", 0, 0.1575, 0], ["Fe", "2b", 0.5, 0.3533, 0.3211], ["Rh", "2a", 0, 0.4704, 0.0959], ["Pd", "2a", 0, 0.1787, 0.5062], ["Pd", "2b", 0.5, 0.0247, 0.2279], ["Pt", "2b", 0.5, 0.3217, 0.8131]], "relaxed_in": "r²SCAN", "starting_structure": "a calculated one from the Alexandria database"}, "values": {"filled_shells": {"Fe 3d": {"electrons_per_atom": 6.4, "centre_eV": -3.87, "lower_mark_eV": -5.7, "upper_mark_eV": -1.3}, "Rh 4d": {"electrons_per_atom": 8.3, "centre_eV": -2.66, "lower_mark_eV": -5.3, "upper_mark_eV": -0.7}, "Pd 4d": {"electrons_per_atom": 9.3, "centre_eV": -3.17, "lower_mark_eV": -5.3, "upper_mark_eV": -1.2}, "Pt 5d": {"electrons_per_atom": 9.0, "centre_eV": -3.61, "lower_mark_eV": -5.7, "upper_mark_eV": -1.2}}, "states_at_the_fermi_level_per_eV_per_atom": 0.48, "mean_states_per_eV_per_atom_in_ranges_from_the_fermi_level": {"−1.5 to 0 eV": 0.97, "−0.3 to 0 eV": 0.57, "0 to 0.3 eV": 0.48, "0 to 1.5 eV": 0.94}, "shares_at_the_fermi_level_percent": {"Fe 3d": 36, "Pd 4d": 19, "Rh 4d": 17, "Pt 5d": 8, "the rest": 20}, "states_at_the_fermi_level_per_eV_per_atom_of_its_element": {"Fe 3d": 0.52, "Rh 4d": 0.48, "Pd 4d": 0.27, "Pt 5d": 0.22}}, "ground_state": {"method": "r²SCAN", "program": "our DFT code", "energy_above_hull_meV_per_atom": 15, "magnetic_order": "ferromagnetic"}, "notes_on_the_results": {"notes": ["Within 1.5 eV of the Fermi level the density of states, per eV and atom and averaged over about 0.1 eV, is highest (1.48) at −1.20 eV. Within 1.5 eV of the Fermi level it is lowest (0.46) at +0.20 eV."]}, "run_times": {"this_property": ["Our DFT code, r²SCAN single point with density of states (12 atoms, 315 k-points, 1,728-point k-mesh for the density of states, spin-polarised): 2.6 min on 16 vCPUs (AMD EPYC)."]}}